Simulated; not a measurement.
{"formula": "CaZrV2O8", "space_group": "I-4m2", "property": "point defect", "of": {"defect": "V vacancy", "site": ["V", "2b", 0, 0, 0.5]}, "method": {"name": "HSE06 supercell at one k-point, with the atoms held where r²SCAN left them after a search in PBEsol, and corrected for its size", "program": "VASP 6.6.1, with our DFT code for the band gap and the permittivities, and pydefect 0.10.1 for the correction"}, "notes": ["Each charge's spin was chosen at a k-point that splits degenerate levels, and in PBEsol unless another came close there, so a higher one may be the true one. Only the nearest neighbours are listed, so longer bonds may be left out.", "In such a compound of V, HSE06's gap may be too wide as well as too narrow, and the levels' depths err with it.", "The remaining notes are on the crystal's structure and ground state.", "In our tests on thirteen oxides of pentavalent V, the gap in r²SCAN was from 13% narrower than the measured one to 30% wider, and more often wider."], "caution": "Some of these results are doubtful; see the notes after them.", "values": {"host_band_gap_eV": 3.98, "stable_charges": null, "transition_levels": [{"charges": "+3/+2", "above_valence_band_eV": 0.85, "below_conduction_band_eV": 3.13}, {"charges": "+2/+1", "above_valence_band_eV": 1.52, "below_conduction_band_eV": 2.46}, {"charges": "+1/-2", "above_valence_band_eV": 2.55, "below_conduction_band_eV": 1.44}, {"charges": "-2/-5", "above_valence_band_eV": null, "below_conduction_band_eV": null}]}, "structure": {"cell": {"a": 7.011, "c": 6.143}, "sites": [["Ca", "2a", 0, 0, 0], ["Zr", "2c", 0, 0.5, 0.25], ["V", "2b", 0, 0, 0.5], ["V", "2d", 0, 0.5, 0.75], ["O", "8i", 0.1964, 0, 0.6649], ["O", "8i", 0.3219, 0, 0.0612]], "relaxed_in": "r²SCAN", "starting_structure": "a calculated one from the Materials Project"}, "ground_state": {"method": "r²SCAN", "program": "our DFT code", "energy_above_hull_meV_per_atom": 0, "magnetic_order": "none"}, "notes_on_the_results": {"notes": ["Charges from +3 to −5 were calculated, in a supercell of 72 atoms whose images lie 9.9 Å apart. There, at one mean-value k-point, away from Γ, VASP relaxed 67 defect structures with PBEsol, and then, with r²SCAN, the best at each charge that the defect held. A relaxation stops, often at its first step in the second functional, once it is predicted to gain under 4 meV more in the first or 8 meV in the second, and that gain is counted. One that runs out of steps may have up to 50 meV left. The size correction (after Kumagai and Oba) uses a static permittivity of 13 to 21 by axis. Of two sites it is on the one that is lowest at a charge of −5, by 2.02 eV in PBEsol. Its other charges were started only there, and on another site its levels may differ.", "VASP then ran HSE06 on nine of the defect's structures and on the perfect cell, with the atoms held. Those are the states that were stable in r²SCAN or might become so, and the hybrid hasn't tested any other charge. The valence-band top is the perfect cell's highest level, moved by r²SCAN's step from its k-point to the true top, and the gap of 4.0 eV is HSE06's by our DFT code.", "The study in r²SCAN has these doubts. The closed shell at a charge of −3 came out unstable beside a stable open one, from whose structure it wasn't started. So a lower form or spin of it may have been missed, and its energy and levels aren't settled. The hybrid ran only on its structures, so a level beside a charge of −3 isn't settled here either.", "As the Fermi level rises through the gap, the defect's charge seems to go from +3 to +2, then +1, then −2, then −5. (+3/+2) lies 0.85 eV above the valence-band top and 3.13 eV below the conduction-band bottom. (+2/+1) lies 1.52 eV above the valence-band top and 2.46 eV below the conduction-band bottom. (+1/−2) lies 2.55 eV above the valence-band top and 1.44 eV below the conduction-band bottom. It takes more than one electron at once, but there the charge 0 lies 0.05 eV higher and −1 lies 0.05 eV higher, so near that a negative U isn't shown. (−2/−5) isn't settled, and came out 3.19 eV above the valence-band top and 0.79 eV below the conduction-band bottom. It takes more than one electron at once (negative U), and there the charge −3 lies 0.64 eV higher and −4 lies 0.41 eV higher.", "Counting from the valence-band top, the study from r²SCAN's energies, in the same gap, has (+3/+2) at 0.85 eV; (+2/+1) at 1.78 eV; (+1/−1) at 2.41 eV; (−1/−2) at 2.51 eV; (−2/−5) at 3.05 eV. Not all of that study's levels are settled.", "At a charge of −5, its 4 nearest O (at first 1.71 Å away) move about 0.2 Å outwards. At a charge of −2, with one unpaired electron and 93% of the atoms' spin on two O, one O atom nearby moves 1.7 Å, and then has 1 O at 1.32 Å. At a charge of +1, with two unpaired electrons and 95% of the atoms' spin on four O, one O atom nearby moves 2.3 Å, into the empty site, and then has 1 O at 1.33 Å, while one other O atom moves 2.3 Å, and 4 atoms have between them formed 2 O–O bonds of 1.33 Å. At a charge of +2, with one unpaired electron and 97% of the atoms' spin on four O, one O atom nearby moves 1.9 Å, into the empty site, and then has 1 O at 1.29 Å, while one other O atom moves 1.7 Å, and 4 atoms have between them formed 2 O–O bonds of 1.29 Å. At a charge of +3, with two unpaired electrons and 95% of the atoms' spin on four O, one O atom nearby moves 2.0 Å, into the empty site, and then has 1 O at 1.23 Å, while one other O atom moves 1.6 Å, and 4 atoms have between them formed 2 O–O bonds of 1.23 Å.", "At a charge of 0, HSE06 leaves a force of 1.4 eV/Å, net of any in the perfect cell, on an atom of a localised state that misses being stable by 0.05 eV, so that state might gain up to some tenths of an eV by relaxing.", "At a charge of −3 or above, the vacancy's holes can bond the anions around it in many ways. So further starting structures brought those anions together, or moved one towards the empty site. The most promising new structures, if any, were also relaxed in r²SCAN, and count where it finds them clearly lower. A still lower one isn't ruled out. At a charge of −5 the correction for the cell's size is 3.3 eV. It takes the charge as a point, and hasn't been tested here at so high a charge, so what rests on that state is less sure than usual.", "In r²SCAN another spin lay about as low at a charge of +1. The hybrid wasn't run with that spin, so such a charge may be more stable than it seems here."], "on_the_method": {"known_error": "This sort of defect wasn't checked systematically, but donors' levels deeper than 0.1 eV were 0.3 eV from measured ones on average, and anion vacancies' 0.5 eV."}}, "run_times": {"this_property": ["Our DFT code, r²SCAN single point (12 atoms, 4×4×4 k-mesh): 4 s on 4 vCPUs (AMD EPYC 9R45).", "Our DFT code, HSE06 single point with band energies (12 atoms, 4×4×4 k-mesh, bands at 1 k-point): 28 s on 16 vCPUs (AMD EPYC).", "Our DFT code, r²SCAN single point with band energies (12 atoms, 5×5×5 k-mesh, bands at 4 k-points): 8 s on 4 vCPUs (AMD EPYC).", "Our DFT code, r²SCAN DFPT Γ-point phonons, permittivity and Born charges with their ground state (12 atoms, 5×5×5 k-mesh, further k-points of its own for the field's response): 1.8 min on 4 vCPUs (Intel Xeon Platinum 8488C).", "pydefect, finite-size charge corrections, 87 runs: 2 to 3 s each on 4 vCPUs, summing to 3.3 min.", "Its runs, timed or not, include those on the perfect crystal, and the semilocal search for the defect's structures."]}}